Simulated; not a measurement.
{"formula": "Cs2AgNpI6", "space_group": "P-3m1", "property": "relaxed structure and formation energy", "method": {"name": "r²SCAN+rVV10", "program": "dft", "known_error": "On compounds of Pa to Cm in our tests, with or without rVV10, it missed over 50 measured formation enthalpies by 0.07 to 0.08 eV per atom and 147 volumes by 2.2% on average."}, "notes": ["A learned potential took the relaxation's first steps, and DFT finished it. No distortion of lower symmetry was looked for, except any that an order of spins or orbitals brings, so the crystal may be unstable against one.", "The values with spin–orbit coupling rest on a further run, with no atom moved and the spins started along c. All the others leave it out. With Pa to Cm we haven't tested the coupling's effect on the formation energy against measurement, and it can differ much between functionals and between programs.", "The hull is built from a list of measured and predicted phases of these elements, in the same method. Most of those were relaxed by a learned potential and then loosely by DFT, which in a few left the potential's cell as it was.", "In our tests the cohesive energies of 22 transition metals missed by 0.4 eV per atom on average, and a compound carries its elements' errors in proportion.", "In our tests the cohesive energies of Th to Cm missed by up to 1 eV per atom.", "The formation energy is relative to bcc Cs, fcc Ag, α-Np and solid I₂.", "Our list of phases has no other structure of this formula, so none was compared.", "A partly filled 5f shell has several states in r²SCAN, and a calculation can end in one that is up to 0.1 eV per atom above the lowest, with another gap and another ranking of the magnetic orders.", "The moments on neptunium are the spins alone, without the orbital moment, which opposes the spin and is usually as large or larger. The real moments on neptunium, and their order, may be quite different, or they may vanish.", "Neptunium has no stable isotope, so this crystal is radioactive.", "r²SCAN+rVV10 can choose the wrong magnetic order, or give one to a crystal that really has none."], "caution": "Some of these results are doubtful; see the notes after them.", "values": {"formation_energy_eV_per_atom": -1.366, "energy_above_hull_meV_per_atom": 0, "cohesive_energy_eV_per_atom": 3.2, "band_gap_eV": 1.85, "gap_is_direct": false, "least_direct_gap_eV": 1.87, "density_g_per_cm3": 5.31, "volume_Å3_per_atom": 42.91, "magnetic_order": "ferromagnetic", "kind_of_order_is_decided_in_this_method": false, "net_moment_μB_per_formula_unit": 4.0, "formation_energy_with_spin_orbit_eV_per_atom": -1.331, "band_gap_with_spin_orbit_eV": 1.79, "dimensions_of_bonding": 3, "is_polar": false, "nearest_neighbours_Å": {"Ag–I": 3.05, "Np–I": 3.09, "Cs–I": 4.19}, "neighbours": {"Cs": "12 I (6 at 4.19, 3 at 4.20 and 3 at 4.25 Å) [CsI₁₂ anticuboctahedron]", "Ag": "6 I at 3.05 Å and 2 Np at 3.52 Å [AgI₆ octahedron]", "Np": "6 I at 3.09 Å and 2 Ag at 3.52 Å [NpI₆ octahedron]", "I": "1 Ag at 3.05 Å, 1 Np at 3.09 Å and 4 Cs (2 at 4.19, 1 at 4.20 and 1 at 4.25 Å)"}, "lowest_mixture_of_other_formulas": [{"formula": "Cs3NpI6", "space_group": "P4_2/m", "share_of_atoms": 0.667, "formation_energy_eV_per_atom": -1.679, "structure_is_by_analogy": true}, {"formula": "AgI", "space_group": "P6_3mc", "share_of_atoms": 0.2, "formation_energy_eV_per_atom": -0.269, "structure_is_from": "the Materials Project"}, {"formula": "NpI3", "space_group": "P6_3/m", "share_of_atoms": 0.133, "formation_energy_eV_per_atom": -1.396, "structure_is_by_analogy": true}], "energy_above_that_mixture_meV_per_atom": -7}, "structure": {"cell": {"a": 8.384, "c": 7.048}, "sites": [["Cs", "2d", "1/3", "2/3", 0.2514], ["Ag", "1a", 0, 0, 0], ["Np", "1b", 0, 0, 0.5], ["I", "6i", 0.1731, 0.8269, 0.756]], "relaxed_in": "r²SCAN+rVV10", "before_relaxation": {"source": "a calculated one from the Alexandria database", "space_group": "P-3m1", "cell": {"a": 8.581, "c": 7.228}, "sites": [["Cs", "2d", "1/3", "2/3", 0.2531], ["Ag", "1a", 0, 0, 0], ["Np", "1b", 0, 0, 0.5], ["I", "6i", 0.1692, 0.8308, 0.752]]}}, "notes_on_the_results": {"notes": ["Another state ties with parallel spins, which are shown by convention.", "Through its 6 I, Ag shares faces with 2 Np. Through its 6 I, Np shares faces with 2 Ag. That count leaves out Cs.", "The magnetic order is undecided, since the lowest states are too close to rank with confidence. The spins lie 7.0 Å or more apart and hardly couple, so they would be paramagnetic at all but the lowest temperatures.", "The band gap is indirect, from H to a point near k = (0, 0, 0.25). Both edges of the gap belong to the majority spin. The least direct gap within one spin lies at H. r²SCAN puts the filled 5f levels of neptunium too high and the empty ones too low, so the real gap may be much wider than r²SCAN's, as it was by 1.5 to 2 eV in our tests of three dioxides. Here k is in the reciprocal axes of the conventional cell."]}, "run_times": {"relaxation_and_ground_state": ["The learned potential PET-OMat, first guess at the structure, which DFT may not use (10 atoms): 8 s on 4 vCPUs (Intel Xeon).", "r²SCAN+rVV10 single point, 5 runs (spin-polarised): from 39 s (10 atoms, 18 k-points, light settings) to 1.9 min (10 atoms, 36 k-points) on 4 vCPUs (Intel Xeon), summing to 5.4 min.", "r²SCAN+rVV10 single point, 2 runs (20 atoms, spin-polarised, light settings): 39 s (18 k-points) and 66 s (24 k-points) on 16 vCPUs (Intel Xeon).", "r²SCAN+rVV10 relaxation, 4 runs (spin-polarised): from 73 s (10 atoms, 144 k-points, 2 steps) to 3.8 min (20 atoms, 72 k-points, 2 steps) on 16 vCPUs (Intel Xeon), summing to 10 min.", "r²SCAN+rVV10 single point with band energies, 2 runs (10 atoms, 144 k-points, spin-polarised): 51 s (bands at 29 k-points) and 80 s (bands at 53 k-points) on 16 vCPUs (Intel Xeon).", "r²SCAN+rVV10 single point with band energies (10 atoms, 18 k-points, bands at 11 k-points, spin-polarised): 70 s on 4 vCPUs (Intel Xeon).", "r²SCAN+rVV10+SOC single point with band energies (10 atoms, 18 k-points, bands at 11 k-points): 2.1 min on 16 vCPUs (Intel Xeon).", "Together these used 4.8 vCPU-hours."]}}